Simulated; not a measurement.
{"formula": "CaZrSi2O7", "space_group": "C2", "property": "refractive index and optical absorption", "method": {"name": "r²SCAN by independent particles, moved to HSE06's gap, without excitons, local fields, phonons or spin–orbit coupling", "program": "dft", "known_error": "In our tests on 54 crystals with direct gaps over 1.2 eV, it missed the refractive index measured below the gap by 3% on average, while Abbe numbers were about a quarter too high, and absorption near the edge was often only half the measured."}, "notes": ["The onsets share the error of HSE06's gap. In our tests on 19 crystals other than halides to which it gave over 6 eV, HSE06 missed the measured gap, mostly an edge of absorption, by 0.65 eV on average, and was usually too narrow.", "The remaining notes are on the crystal's structure and ground state.", "The gap in r²SCAN is typically 20 to 30% too narrow, by our tests."], "structure": {"cell": {"a": 6.855, "b": 8.678, "c": 4.69, "beta": 101.54}, "sites": [["Ca", "2a", 0, 0, 0], ["Zr", "2a", 0, 0.6087, 0], ["Si", "4c", 0.213, 0.2859, 0.4184], ["O", "2b", 0, 0.2338, 0.5], ["O", "4c", 0.1246, 0.7929, 0.2805], ["O", "4c", 0.1907, 0.447, 0.2367], ["O", "4c", 0.2353, 0.6467, 0.7878]], "relaxed_in": "r²SCAN", "starting_structure": "a measured one from the Crystallography Open Database"}, "values": {"refractive_index_at_long_wavelengths": 1.74, "electronic_permittivity": 3.01, "refractive_index_at_589_nm": 1.76, "refractive_index_at_589_nm_by_polarisation": {"at 4° from c": 1.73, "along b": 1.77, "nearly perpendicular to the bc plane": 1.77}, "birefringence_at_long_wavelengths": 0.046, "birefringence_at_589_nm": 0.048, "abbe_number": 56, "onset_of_direct_absorption_at_1_per_μm_eV": 6.72, "onset_above_band_gap_eV": 0.13, "onset_of_direct_absorption_at_10_per_μm_eV": 6.98, "direct_absorption_at_589_nm_per_μm": 0, "efficiency_of_an_ideal_solar_cell_0.5_μm_thick_by_direct_absorption_percent": 0.0}, "measured": ["Measured: refractive index 1.736 (gittinsite, at 589 nm)."], "ground_state": {"method": "r²SCAN", "program": "dft", "energy_above_hull_meV_per_atom": 9, "magnetic_order": "none"}, "notes_on_the_results": {"notes": ["Every transition is moved up by 1.22 eV, which makes the least direct gap 6.61 eV, as in HSE06. That is also its band gap, to within 0.02 eV.", "The transition across r²SCAN's least direct gap, at Γ, is weak: its Kane energy 2|p|²/m is 0.04 eV, as a mean over polarisations. The first transition at that point whose mean Kane energy is 1 eV or more lies 0.89 eV higher.", "Some polarisation reaches 1 per μm at 6.68 eV, and at 6.86 eV all of them do, a spread of 0.18 eV.", "Up to 14 eV, the mean ε₂, smoothed, has peaks of 2.8 at 7.5 eV and 3.9 at 11.6 eV."]}, "run_times": {"this_property": ["HSE06 single point with band energies (11 atoms, 36 k-points, bands at 3 k-points): 27 s on 16 vCPUs (AMD EPYC).", "r²SCAN single point with independent-particle optics, 2 runs (11 atoms, 128 k-points): 13 s (1 k-point for the optics, 31 empty bands) and 1.9 min (42 empty bands) on 4 vCPUs (AMD EPYC).", "Together these used 16 vCPU-minutes."]}}